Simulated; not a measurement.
{"formula": "CsPrP4O12", "space_group": "P2_1", "property": "elastic stiffness", "method": {"name": "r²SCAN, from the stresses under strains of about 1% with the atoms relaxed, at 0 K", "program": "our DFT code", "known_error": "In our tests of r²SCAN on semiconductors and insulators without moments, the bulk modulus was typically 6% from the measured one (167 crystals), and the shear modulus 4%, mostly too high (57)."}, "notes": ["The constants are the independent ones, in Voigt's notation, with x along a and y in the plane of a and b.", "The first three moduli are a polycrystal's, as Hill's means of Reuss's and Voigt's bounds, and they give the sound speeds and the Debye temperature. The hydrostatic bulk modulus is a single crystal's, in the limit of zero pressure. The minimum conductivity is Cahill's estimate of what vibrations alone would carry in the same solid fully disordered, at high temperature, and isn't the crystal's.", "An elastically stable crystal can still have unstable vibrations.", "With 4f held in the core, any softening from those electrons' order or their response to a strain is left out. In our tests on 19 such crystals of trivalent lanthanides, eight of them elements, the bulk modulus was typically 4% from the measured one.", "The remaining notes are on the crystal's structure and ground state.", "A real form can lie above another if it is made at high pressure or temperature. DFT can also misrank two forms, as r²SCAN puts rutile above anatase, and hcp Co above bcc.", "Pr is calculated as trivalent, with its 4f electrons held in the core, so their moment and levels are left out. Its PAW file is pslibrary's, regenerated with an added f projector that was set by agreement with VASP.", "Pr's filled 4f level can really lie above the anions' bands, and narrow the gap greatly.", "The gap in r²SCAN is usually too narrow, unless a real 4f level lies inside it."], "values": {"bulk_modulus_GPa": 48.8, "shear_modulus_GPa": 27.7, "young_modulus_GPa": 69.9, "poisson_ratio": 0.26, "elastically_stable": true, "elastic_constants_GPa": {"C11": 95.5, "C12": 33.5, "C13": 26.4, "C22": 87.4, "C23": 32.2, "C33": 75.9, "C44": 34.0, "C55": 24.6, "C66": 27.4, "C15": 2.7, "C25": 8.5, "C35": -0.8, "C46": 4.3}, "density_g_per_cm3": 3.35, "hydrostatic_bulk_modulus_GPa": 48.3, "bulk_modulus_bounds_GPa": [48.3, 49.2], "shear_modulus_bounds_GPa": [27.1, 28.3], "universal_anisotropy_index": 0.24, "bulk_over_shear_modulus": 1.76, "young_moduli_along_x_y_z_GPa": [79.6, 65.3, 61.0], "linear_compressibilities_along_x_y_z_per_TPa": [6.02, 6.3, 8.38], "longitudinal_sound_speed_km_per_s": 5.06, "transverse_sound_speed_km_per_s": 2.87, "mean_sound_speed_km_per_s": 3.2, "debye_temperature_K": 376, "minimum_lattice_thermal_conductivity_W_per_m_K": 0.94}, "structure": {"cell": {"a": 7.201, "b": 9.274, "c": 8.862, "beta": 99.48}, "sites": [["Cs", "2a", 0.1706, 0.0057, 0.1759], ["Pr", "2a", 0.2986, 0.8412, 0.6974], ["P", "2a", 0.1459, 0.4676, 0.5436], ["P", "2a", 0.1939, 0.4141, 0.2277], ["P", "2a", 0.4163, 0.6147, 0.0708], ["P", "2a", 0.4398, 0.2331, 0.6265], ["O", "2a", 0.0069, 0.87, 0.8159], ["O", "2a", 0.0391, 0.8936, 0.4906], ["O", "2a", 0.1584, 0.6037, 0.6323], ["O", "2a", 0.2259, 0.4984, 0.3882], ["O", "2a", 0.2269, 0.5414, 0.113], ["O", "2a", 0.2912, 0.3583, 0.6395], ["O", "2a", 0.3451, 0.3038, 0.2331], ["O", "2a", 0.3468, 0.0909, 0.5941], ["O", "2a", 0.358, 0.6864, 0.9221], ["O", "2a", 0.4227, 0.7865, 0.4682], ["O", "2a", 0.4253, 0.0094, 0.9096], ["O", "2a", 0.4549, 0.7389, 0.1979]], "relaxed_in": "r²SCAN", "starting_structure": "a measured one from the Crystallography Open Database"}, "ground_state": {"method": "r²SCAN", "program": "our DFT code", "energy_above_hull_meV_per_atom": 6, "magnetic_order_without_4f_moments": "none"}, "notes_on_the_results": {"notes": ["The remaining notes are on the crystal's structure and ground state.", "The crystal lies 6 meV per atom above another structure of this formula, a measured one (COD 2213298) in space group P2_1/c."]}, "run_times": {"this_property": ["Our DFT code, r²SCAN relaxation in a fixed cell for the elastic constants, 9 runs (36 atoms, 36 k-points): from 37 s (4 steps) to 1.7 min (8 steps) on 16 vCPUs (AMD EPYC), summing to 12 min."]}}